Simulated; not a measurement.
{"formula": "Cu3ZnF7", "space_group": "R3m", "property": "electric field gradients and quadrupole couplings", "method": {"name": "r²SCAN+U (U = 3 eV on Cu)", "program": "dft", "known_error": "In our tests on 74 crystals, none a known magnet or with a U, 83 quadrupole couplings lay typically 10% from the measured ones, but small ones can be far off, and in four salts with nearly degenerate d orbitals Fe's Mössbauer splittings were mostly 1.6 to 3 times too large."}, "notes": ["The gradients are for atoms at rest. Vzz is the tensor's principal value of largest size. A coupling is the size of eQVzz/h, for the isotope's tabulated quadrupole moment Q (Stone, IAEA, INDC(NDS)-0833, 2021). A site's number counts its element's sites in the structure's order.", "The gradients are those of the magnetic state, whose order, uneven filling of the orbitals or slight distortion can give a site a gradient or an asymmetry that the structure's symmetry forbids. Where it makes a site's atoms differ, the largest is given. An NQR line leaves out the hyperfine field of that order, which would split it.", "The remaining notes are on the crystal's structure and ground state.", "r²SCAN+U can choose the wrong magnetic order, or give one to a crystal that really has none."], "caution": "Some of these results are doubtful; see the notes after them.", "values": {"sites": {"Cu": {"Vzz_1e21_V_per_m2": 20.1, "asymmetry": 0.06, "Vzz_axis": "towards a neighbouring F", "isotope": "63Cu", "quadrupole_coupling_size_MHz": 107, "highest_NQR_line_MHz": 53.5}, "Zn": {"Vzz_1e21_V_per_m2": 7.59, "asymmetry": 0.0, "isotope": "67Zn", "quadrupole_coupling_size_MHz": 22.4, "highest_NQR_line_MHz": 6.72}, "F1": {"Vzz_1e21_V_per_m2": 0.48, "asymmetry": 0.0}, "F2": {"Vzz_1e21_V_per_m2": 11.8, "asymmetry": 0.35}, "F3": {"Vzz_1e21_V_per_m2": -7.73, "asymmetry": 0.66}}}, "structure": {"cell": {"a": 8.625, "c": 7.128}, "sites": [["Cu", "9b", 0.124, 0.876, 0], ["Zn", "3a", 0, 0, 0.5758], ["F", "3a", 0, 0, 0.8598], ["F", "9b", 0.2105, 0.7895, 0.1972], ["F", "9b", 0.2025, 0.7975, 0.7752]], "relaxed_in": "r²SCAN+U (U = 3 eV on Cu)", "starting_structure": "a calculated one from the Alexandria database"}, "ground_state": {"method": "r²SCAN+U", "program": "dft", "energy_above_hull_meV_per_atom": 172, "magnetic_order": "ferromagnetic", "kind_of_order_is_decided_in_this_method": false}, "notes_on_the_results": {"notes": ["Among the atoms of Cu, Vzz lies along 3 different directions.", "By Löwdin's projections, Cu's d orbitals hold 9.41 electrons, and dxy + dx²−y² − (dxz + dyz)/2 − dz² is +0.55, with z along the axis of Vzz. These counts move charge from anions to cations, so they compare only between sites with like neighbours, and to about 0.03 electron. A positive imbalance makes Vzz more positive, but uneven p orbitals, which aren't counted, often outweigh it.", "At Zn, F1, F2 and F3, a coarser mesh of k-points may change the gradient by up to a quarter, or by 0.04 × 10²¹ V/m² where it is small.", "The remaining notes are on the crystal's structure and ground state.", "The lowest calculated mixture of competing phases rests on the fitted energy of Cu, with which that metal's compounds are usually off by 0.1 eV for each of its atoms, and seldom by over 0.3. Alloys and other metal-rich compounds of Cu are left out in r²SCAN+U, and one of them might lower the mixture.", "The magnetic order is undecided, since the lowest states are too close to rank with confidence.", "The electrons with a U may settle in several states, and this is the lowest that a search found in this cell.", "The ground state's Fermi level lies about 0.3 eV above a gap of about 1.5 eV, with 1 electron between them for every 11 atoms.", "The crystal comes out as a metal with its U, which suits insulators: a U favours moments, and an order of charges or orbitals that would open a gap can be missed."]}, "run_times": {"this_property": ["r²SCAN+U single point with electric field gradients, 2 runs (11 atoms, spin-polarised): 33 s (9×9×9 k-mesh) and 57 s (1,280 k-points) on 16 vCPUs (AMD EPYC).", "r²SCAN+U single point (11 atoms, 800 k-points, spin-polarised): 41 s on 16 vCPUs (AMD EPYC).", "Together these used 35 vCPU-minutes."]}}